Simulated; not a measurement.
{"material": "amorphous SiO₂/largely crystalline HfO₂ with an oxide layer of Sc, at 3.6×10¹⁴ cations/cm²", "family": "thinner and thicker dipole layers between amorphous silica and largely crystalline hafnia", "design": {"dopant": "Sc", "codopant": null, "share": 50, "cations": 4}, "added_cations_1e14_per_cm2": {"Sc": 3.63}, "method": "Learned potentials made this structure. NEP89 quenched the two films, and PET-MAD relaxed them, and then, with every mass set to 25 u, melted the middle of the stack at 5000 K, held it at 3200 K for 4.5 ps, cooled it to 1400 K in 9 ps and then to 100 K, and relaxed it. r²SCAN at 500 eV (PAW, Γ point, dipole correction) then relaxed it for up to 12 steps, towards 0.12 eV/Å. Atoms tagged 0 stayed where the potentials put them, and those tagged 2 moved as one body. The undoped stacks' and crystalline oxides' values were calculated beforehand in the DFT code, with the same PAW files. A threshold shift is the vacuum step of a blank, which is the same stack with a layer of HfO₂, less this stack's. The blank's layer has as many cations as this one. What HSE06 adds to the blank is taken from a blank with eight. No cell was tested for whether bonds still join the silica to the hafnia.", "check_against_measurements": "At this dose the method failed its check. With La, Al and Y, mean shifts from the blank were 0.165 V off, where predicting no shift gives 0.166, though the three came out in the measured order. From the stack with no layer, which wasn't the check's zero, they were 0.05 V off. The measured values were interpolated or scaled from other doses, and the other elements and quantities are unchecked at this one. Measured with Sc alone, in other stacks: −0.05 V for a whole film of its oxide, with fixed charge taken out (Adachi et al., ECS Transactions 11(4), 157, 2007).", "limits": "There is no silicon channel, gate metal or fixed charge, and the layer was put at the interface by hand. The potentials have no explicit long-range electrostatics. PET-MAD's energies favour large dipoles more than r²SCAN's do, so it probably exaggerates differences between layers. The slab's free faces can set its gap. The melt's height is fixed by an assumed volume for each oxide, which the added thickness mostly repeats.", "note": "This is one small glass. Its step scatters from glass to glass by 0.6 to 1.2 V, depending on the layer, so only the mean of many is a prediction. A state's shares are as the DFT code divides it among the atoms, and another division would give other shares.", "zero_of_the_shifts": "The blank only adds HfO₂ to HfO₂, which should shift nothing, yet its vacuum step lies 0.21 ± 0.05 V from that of the stack with no layer, for an unknown cause. So the zero of these shifts is unsure by about that much, and those from the blank were mostly more negative than the measured ones. This layer's mean shift is negative from the blank and positive from the stack with no layer, so the calculation doesn't show which way it moves a threshold.", "threshold_shift_of_all_cells_V": {"mean": -0.007, "standard_error": 0.067, "cells": 128, "mean_from_the_stack_with_no_layer": 0.206}, "r2SCAN": {"vacuum_step_hafnia_less_silica_eV": -1.082, "slab_gap_eV": 4.579, "highest_filled_state_shares": {"O": 0.95, "Si": 0.0, "Hf": 0.05, "Sc": 0.0}, "lowest_empty_state_shares": {"O": 0.4, "Si": 0.0, "Hf": 0.59, "Sc": 0.01}, "threshold_shift_V": 0.096, "largest_force_left_eV_per_angstrom": 0.106, "dopants": {"Sc": {"effective_coordination_number": 4.37, "oxygen_bond_angstrom": 2.059, "share_of_its_oxygens_on_Si": 0.67, "share_of_its_oxygens_on_Hf": 0.4}}, "Si_O_Si_bridges": 43, "oxygens_on_one_Si": 10, "O_O_bonds": 0}, "structure_from_the_learned_potentials": {"cell_angstrom": [10.5, 10.5, 28.0], "elements": "O O Si O O O O O O Si Si O Si Si Si O O O Si O O O Si O O O Si Si O O Si O O O Si O Si O O Si O O O O O Si O Si O Si Si O O Si Si Si O O O O O Si O O O O Si Si O O O O Hf Hf O Hf O O Hf O Hf O O Hf Hf O Hf O Hf O O O O O O Hf O O O O O Hf O Hf O O Hf Hf O O Hf O O O O O O O O O Hf O O O O Hf O O Hf Hf Hf O O Hf O Hf Hf O O O O O Hf O O Sc O O O Sc O Sc O Sc", "tags": "1000010001111101010001000001111010010001110111011001110010010001001010101112121211112221212222111111221111212121222121221211221211112222222211221111111111", "positions_angstrom": [[5.195, 4.162, 10.416], [2.27, 1.735, 8.661], [4.449, 5.534, 6.464], [8.019, 7.15, 5.471], [8.524, 3.012, 6.696], [9.782, 5.383, 10.543], [5.318, 6.712, 5.723], [0.569, 9.319, 8.911], [6.514, 10.289, 7.961], [3.028, 0.782, 9.831], [10.461, 8.764, 12.072], [5.965, 8.589, 10.14], [1.745, 4.099, 11.865], [2.829, 9.706, 12.427], [6.81, 8.898, 8.779], [6.454, 2.7, 14.896], [5.598, 1.404, 6.098], [8.329, 9.036, 9.373], [6.651, 0.181, 6.363], [6.735, 7.722, 7.669], [9.37, 0.597, 8.115], [3.551, 10.169, 13.801], [8.494, 4.187, 7.808], [1.124, 5.967, 8.587], [9.398, 8.479, 7.162], [2.342, 7.92, 7.44], [1.857, 1.486, 7.074], [9.706, 3.768, 10.438], [4.386, 1.554, 10.324], [1.026, 1.562, 13.399], [5.865, 3.633, 13.738], [7.057, 4.287, 8.509], [10.444, 2.889, 15.385], [2.818, 5.676, 6.37], [5.484, 4.293, 8.853], [1.284, 4.142, 13.43], [4.62, 2.615, 6.596], [8.17, 0.663, 5.926], [8.886, 5.684, 7.392], [5.533, 8.398, 11.712], [9.352, 8.496, 13.241], [5.888, 6.868, 12.265], [1.88, 10.378, 6.842], [4.896, 4.943, 13.92], [0.687, 3.176, 10.979], [0.639, 6.231, 10.208], [4.791, 5.529, 8.059], [1.275, 2.775, 14.392], [6.239, 9.355, 12.838], [1.972, 9.331, 8.075], [1.638, 6.504, 7.12], [8.76, 2.926, 11.39], [2.405, 0.352, 11.283], [6.129, 6.053, 13.648], [9.27, 1.555, 6.792], [6.573, 7.714, 6.049], [0.248, 7.654, 10.861], [0.367, 1.914, 6.515], [4.869, 4.063, 5.864], [5.511, 2.666, 12.506], [4.868, 2.918, 8.198], [9.285, 6.987, 6.51], [3.149, 9.836, 9.067], [7.208, 4.705, 13.536], [9.59, 3.572, 8.836], [6.321, 9.27, 5.577], [4.562, 2.894, 11.218], [9.541, 9.507, 8.418], [3.143, 3.349, 11.787], [3.066, 2.214, 6.276], [1.809, 5.541, 11.132], [0.346, 6.641, 6.118], [4.902, 4.234, 18.372], [8.274, 4.286, 18.338], [1.286, 0.65, 16.916], [3.074, 0.732, 20.992], [6.486, 8.372, 18.442], [8.324, 9.824, 20.513], [4.785, 9.562, 18.341], [6.573, 7.419, 22.526], [10.007, 1.653, 17.127], [6.491, 0.414, 18.651], [8.262, 2.832, 16.627], [6.564, 1.527, 16.768], [10.074, 5.98, 21.003], [3.07, 4.606, 22.476], [8.327, 3.315, 22.099], [3.93, 8.664, 11.75], [4.825, 8.567, 22.097], [10.078, 8.461, 18.686], [1.325, 7.096, 20.71], [4.822, 1.85, 20.706], [4.824, 7.098, 20.708], [3.072, 9.856, 22.46], [10.175, 3.23, 18.367], [8.278, 9.508, 18.378], [8.702, 1.339, 13.668], [8.493, 0.38, 16.945], [8.351, 5.63, 16.833], [3.085, 8.41, 18.678], [10.072, 7.418, 22.526], [3.074, 5.979, 21.003], [3.102, 0.452, 18.812], [1.317, 4.467, 18.462], [4.61, 0.272, 16.653], [10.12, 0.482, 18.884], [6.573, 5.982, 21.0], [3.154, 1.694, 16.987], [10.078, 2.165, 22.519], [6.707, 10.47, 15.265], [8.324, 8.57, 22.098], [2.865, 3.209, 18.327], [8.329, 4.574, 20.52], [1.328, 1.85, 20.701], [1.319, 9.821, 20.512], [6.619, 5.673, 18.793], [6.576, 9.862, 22.469], [4.632, 8.219, 16.588], [4.829, 9.822, 20.514], [10.079, 4.608, 22.477], [1.325, 9.648, 18.385], [3.074, 2.162, 22.526], [6.661, 3.146, 18.557], [1.332, 5.697, 16.888], [4.819, 4.572, 20.52], [4.823, 3.315, 22.101], [4.787, 5.696, 16.988], [6.574, 4.608, 22.471], [3.05, 6.975, 17.267], [6.607, 6.894, 16.992], [10.086, 7.035, 17.262], [3.038, 5.724, 18.896], [8.322, 7.098, 20.709], [10.076, 0.73, 20.993], [6.574, 2.168, 22.522], [1.324, 8.565, 22.097], [6.574, 0.733, 20.994], [3.076, 7.416, 22.529], [10.073, 9.86, 22.468], [8.325, 1.849, 20.706], [10.062, 5.76, 18.866], [4.897, 2.75, 16.966], [1.327, 3.314, 22.099], [1.324, 4.57, 20.518], [1.448, 8.928, 12.747], [5.043, 9.51, 14.877], [6.399, 7.035, 14.89], [8.393, 8.115, 16.826], [9.926, 10.164, 11.435], [8.498, 3.087, 14.563], [1.318, 8.187, 16.871], [10.082, 1.463, 12.088], [2.544, 2.654, 15.366], [7.996, 9.922, 13.704]]}, "structure_after_r2SCAN": {"cell_angstrom": [10.5, 10.5, 28.0], "elements": "O O Si O O O O O O Si Si O Si Si Si O O O Si O O O Si O O O Si Si O O Si O O O Si O Si O O Si O O O O O Si O Si O Si Si O O Si Si Si O O O O O Si O O O O Si Si O O O O Hf Hf O Hf O O Hf O Hf O O Hf Hf O Hf O Hf O O O O O O Hf O O O O O Hf O Hf O O Hf Hf O O Hf O O O O O O O O O Hf O O O O Hf O O Hf Hf Hf O O Hf O Hf Hf O O O O O Hf O O Sc O O O Sc O Sc O Sc", "tags": "1000010001111101010001000001111010010001110111011001110010010001001010101112121211112221212222111111221111212121222121221211221211112222222211221111111111", "positions_angstrom": [[5.226, 4.12, 10.409], [2.27, 1.735, 8.661], [4.449, 5.534, 6.464], [8.019, 7.15, 5.471], [8.524, 3.012, 6.696], [9.918, 5.382, 10.588], [5.318, 6.712, 5.723], [0.569, 9.319, 8.911], [6.514, 10.289, 7.961], [3.012, 0.775, 9.798], [10.524, 8.664, 12.122], [5.851, 8.619, 10.018], [1.891, 4.113, 11.694], [2.825, 9.794, 12.387], [6.81, 8.898, 8.779], [6.744, 2.758, 14.587], [5.598, 1.404, 6.098], [8.328, 9.033, 9.38], [6.651, 0.181, 6.363], [6.735, 7.722, 7.669], [9.37, 0.597, 8.115], [3.62, 10.374, 13.65], [8.494, 4.187, 7.808], [1.124, 5.967, 8.587], [9.398, 8.479, 7.162], [2.342, 7.92, 7.44], [1.857, 1.486, 7.074], [9.836, 3.778, 10.428], [4.41, 1.453, 10.273], [1.264, 1.662, 13.245], [6.04, 3.612, 13.45], [7.057, 4.287, 8.509], [10.61, 3.025, 15.118], [2.818, 5.676, 6.37], [5.484, 4.293, 8.853], [1.361, 4.268, 13.212], [4.62, 2.615, 6.596], [8.17, 0.663, 5.926], [8.886, 5.684, 7.392], [5.48, 8.398, 11.576], [9.449, 8.268, 13.263], [5.799, 6.832, 11.967], [1.88, 10.378, 6.842], [5.013, 4.868, 13.636], [0.859, 3.189, 10.78], [0.754, 6.234, 10.196], [4.791, 5.529, 8.059], [1.452, 2.932, 14.188], [6.318, 9.31, 12.624], [1.972, 9.331, 8.075], [1.638, 6.504, 7.12], [9.016, 2.958, 11.525], [2.282, 0.372, 11.204], [6.205, 6.003, 13.294], [9.27, 1.555, 6.792], [6.573, 7.714, 6.049], [0.407, 7.65, 10.872], [0.367, 1.914, 6.515], [4.869, 4.063, 5.864], [5.634, 2.509, 12.352], [4.868, 2.918, 8.198], [9.285, 6.987, 6.51], [3.149, 9.836, 9.067], [7.296, 4.708, 13.07], [9.59, 3.572, 8.836], [6.321, 9.27, 5.577], [4.625, 2.797, 11.143], [9.541, 9.507, 8.418], [3.23, 3.271, 11.737], [3.066, 2.214, 6.276], [2.014, 5.551, 10.979], [0.346, 6.641, 6.118], [5.09, 4.217, 17.916], [8.491, 4.248, 17.879], [1.493, 0.65, 16.454], [3.268, 0.695, 20.515], [6.669, 8.345, 17.986], [8.517, 9.787, 20.036], [4.974, 9.521, 17.901], [6.766, 7.382, 22.049], [10.197, 1.614, 16.711], [6.699, 0.381, 18.237], [8.479, 2.79, 16.267], [6.779, 1.534, 16.411], [10.267, 5.942, 20.526], [3.263, 4.568, 22.0], [8.521, 3.278, 21.622], [3.892, 8.717, 11.716], [5.019, 8.53, 21.62], [10.284, 8.418, 18.198], [1.519, 7.059, 20.234], [5.016, 1.813, 20.229], [5.018, 7.061, 20.231], [3.265, 9.819, 21.983], [10.392, 3.184, 17.966], [8.475, 9.46, 17.921], [9.007, 1.26, 13.546], [8.701, 0.331, 16.513], [8.544, 5.576, 16.35], [3.266, 8.378, 18.212], [10.266, 7.381, 22.049], [3.268, 5.942, 20.526], [3.283, 0.42, 18.36], [1.516, 4.432, 17.986], [4.819, 0.274, 16.271], [10.322, 0.431, 18.424], [6.766, 5.945, 20.523], [3.353, 1.685, 16.6], [10.271, 2.128, 22.043], [6.888, 10.494, 14.89], [8.518, 8.532, 21.621], [3.082, 3.179, 17.953], [8.522, 4.537, 20.043], [1.522, 1.812, 20.224], [1.513, 9.784, 20.036], [6.827, 5.645, 18.329], [6.77, 9.824, 21.992], [4.81, 8.216, 16.132], [5.023, 9.785, 20.037], [10.272, 4.571, 22.0], [1.518, 9.615, 17.902], [3.267, 2.125, 22.049], [6.851, 3.128, 18.128], [1.531, 5.673, 16.41], [5.013, 4.535, 20.044], [5.017, 3.278, 21.624], [4.981, 5.684, 16.543], [6.768, 4.571, 21.994], [3.236, 6.952, 16.791], [6.818, 6.854, 16.561], [10.287, 7.007, 16.765], [3.218, 5.707, 18.418], [8.516, 7.061, 20.232], [10.269, 0.693, 20.516], [6.767, 2.131, 22.045], [1.518, 8.528, 21.62], [6.767, 0.696, 20.517], [3.27, 7.379, 22.052], [10.267, 9.822, 21.991], [8.519, 1.812, 20.229], [10.262, 5.731, 18.376], [5.092, 2.734, 16.531], [1.52, 3.277, 21.622], [1.518, 4.533, 20.041], [1.477, 9.001, 12.793], [5.199, 9.576, 14.547], [6.576, 6.974, 14.497], [8.574, 8.078, 16.377], [9.812, 10.031, 11.556], [8.736, 3.106, 14.157], [1.515, 8.18, 16.384], [10.351, 1.373, 11.977], [2.73, 2.882, 15.132], [8.194, 9.88, 13.418]]}, "run_times": ["melt and quench of 2 cells with the learned potential PET-MAD, 64 runs (154 atoms): 1,883 to 4,346 s each on 4 vCPUs (AMD EPYC, Intel Xeon).", "r²SCAN relaxation, 128 runs (154 atoms): 101 to 874 s each on 16 vCPUs (AMD EPYC, Intel Xeon).", "HSE06 single point, 4 runs (154 atoms): 328 to 434 s each on 16 vCPUs (AMD EPYC)."]}